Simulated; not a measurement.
{"series": "The residual resistivity of amorphous Ta–Si–N with Ta:Si about 4:1", "what_changes": "the share of N", "about": "These values are gathered from the members' own records, and the series may have further members that aren't given here. A pair of members is compared in the methods that have both. The methods disagree on it if two put it in opposite orders, each by more than any stated margin, and it's otherwise too close to tell if one is within that margin. Signs are counted likewise. A percentage is null where the mean size is within the margin. Agreement between methods doesn't show that they're right.", "quantities": [{"quantity": "the residual resistivity, in µΩ·cm", "methods_and_checks": ["The Kubo–Greenwood formula on plane-wave DFT in VASP, with our own extrapolation from an added scattering rate η to none, in three glasses of about 140 atoms that a learned potential quenched, with their atoms at rest after relaxations by a learned potential and then PBEsol. The cells' scatter leaves a value unsure by several per cent or more, in all the methods alike, so close members' order is unsure. We haven't tested the size of the glass's cell, or the speed of its quench. This method missed its lab check on glasses. r²SCAN (or PBEsol, for one with moments) was off by a factor of 1.5 on average, where our limit for passing is 1.35, against the measured resistivities of 14 amorphous alloys of transition metals with Si, Al or N. It was too low for 12 of them, and sevenfold too low for the richest in Si. It also put two of Ti with Si in the wrong order, among three pairs that differ only in composition. All were of two elements, only one had N, and none had Cu, Ru, Rh, Ir, B, C, O or two transition metals."], "members": [{"member": "10.0 at.% N", "note": "Its Si atoms have on average 0.0 N within 2.2 Å. So fast a quench keeps much of the melt's chemical order, and a real film may have more such bonds, and another resistivity.", "r²SCAN": 189.0, "PBEsol": 176.0, "LDA": 172.0}, {"member": "25.0 at.% N", "note": "Its Si atoms have on average 0.0 N within 2.2 Å. So fast a quench keeps much of the melt's chemical order, and a real film may have more such bonds, and another resistivity.", "r²SCAN": 203.0, "PBEsol": 190.0, "LDA": 187.0}, {"member": "40.0 at.% N", "note": "Its Si atoms have on average 0.2 N within 2.2 Å. So fast a quench keeps much of the melt's chemical order, and a real film may have more such bonds, and another resistivity.", "r²SCAN": 279.0, "PBEsol": 257.0, "LDA": 255.0}], "agreement": {"margin": 10.0, "all methods": {"on_each_member's_sign": {"agree": 3, "disagree": 0}, "on_each_pair's_order": {"agree": 3, "disagree": 0}}, "PBEsol against r²SCAN": {"on_each_member's_sign": {"agree": 3, "disagree": 0}, "on_each_pair's_order": {"agree": 3, "disagree": 0}, "mean_difference": -16.0, "mean_absolute_difference_as_percent_of_the_mean_size": 7.2, "mean_absolute_difference_in_changes_between_members_as_percent_of_their_mean_size": 10.0}, "LDA against r²SCAN": {"on_each_member's_sign": {"agree": 3, "disagree": 0}, "on_each_pair's_order": {"agree": 3, "disagree": 0}, "mean_difference": -19.0, "mean_absolute_difference_as_percent_of_the_mean_size": 8.5, "mean_absolute_difference_in_changes_between_members_as_percent_of_their_mean_size": 8.9}}}]}